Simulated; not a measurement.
{"formula": "Ba2GeS5", "space_group": "Cm", "property": "second-order optical susceptibility", "method": {"name": "r²SCAN perturbation theory to third order, for the electrons at low frequency with the ions held, on the structure from r²SCAN+rVV10", "program": "The DFT code, with our own scripts for the figures over directions", "known_error": "In our tests on 17 crystals with gaps over 1.5 eV in r²SCAN, a main entry was typically 15% from the one measured with infrared light and at worst 3 times it, in NaNO₂, and small entries were far rougher."}, "notes": ["The response has local fields but no excitons, and keeps r²SCAN's own gap, which is about 1.9 eV on its k-mesh, though a mesh can miss the band edges.", "d is half of χ⁽²⁾, in Voigt's notation with x along a, y along b and z normal to both. Symmetry, and Kleinman's at low frequency, gives the entries that aren't listed, and all change sign in the inverted crystal.", "A powder's d is Kurtz and Perry's root mean square over orientations, which ignores phase matching. The largest d is a size, without its sign.", "A direction in square brackets is a lattice vector's.", "The remaining notes are on the crystal's structure and ground state.", "The gap in r²SCAN+rVV10 is typically 20 to 30% too narrow, by our tests."], "structure": {"cell": {"a": 8.3, "b": 10.153, "c": 6.485, "beta": 127.5}, "sites": [["Ba", "4b", 0, 0.2395, 0], ["Ge", "2a", 0.4899, 0, 0.365], ["S", "2a", 0.2433, 0, 0.9458], ["S", "2a", 0.751, 0, 0.079], ["S", "2a", 0.7989, 0, 0.4328], ["S", "4b", 0.4846, 0.1945, 0.5062]], "relaxed_in": "r²SCAN+rVV10", "starting_structure": "a calculated one from the Alexandria database"}, "values": {"powder_d_pm_per_V": 13.7, "largest_d_with_pump_and_harmonic_polarised_alike_pm_per_V": 23.9, "light_polarised_for_that_d": "along [102]", "d_pm_per_V": {"d33": -23.7, "d12": -14.2, "d32": 2.24, "d11": -1.9, "d13": -1.55, "d31": 0.46}, "refractive_indices_for_light_polarised": {"at θ = 68° from z and φ = 0° from x": 2.193, "at θ = 22° from z and φ = 180° from x": 2.238, "along b": 2.254}, "miller_ratio_pm_per_V": 0.22}, "ground_state": {"method": "r²SCAN+rVV10", "program": "dft", "energy_above_hull_meV_per_atom": 88, "magnetic_order": "none"}, "notes_on_the_results": {"notes": ["Miller's ratio is the powder's d over the cube of the mean linear susceptibility. The run bounds its own numerical error at 0.01 pm/V in an entry of d."]}, "run_times": {"this_property": ["r²SCAN DFPT Raman tensors and χ⁽²⁾ with their ground state (8 atoms, 4×4×4 k-mesh, 6×6×6 k-mesh for the density and further k-points of its own for the field's response): 63 s on 16 vCPUs (AMD EPYC)."]}}